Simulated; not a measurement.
{"formula": "MnPd12Sn3", "space_group": "P4/mmm", "property": "Bader charges", "method": {"name": "r²SCAN, with Bader's analysis of the density", "program": "our DFT code", "known_error": "In our tests on over 100 crystals, our DFT code's and VASP's mean charges of an element differed by 0.01 e in the median, and by about 0.3 e at most, in perchlorates, where our DFT code's match a calculation with all the electrons."}, "notes": ["A Bader charge is not an oxidation state: in a salt it's usually smaller, and in an alloy it also counts how the atoms share the space.", "Our own script averages the atoms' charges, and gives any maximum of the density on a bond between two like atoms of a non-metal or metalloid to those atoms.", "Electrons between the atoms, as in an electride, count as an atom's unless the density has a maximum there.", "The values leave out spin–orbit coupling.", "The remaining notes are on the crystal's structure and ground state.", "r²SCAN can give a metal moments that are too large, or that the real one lacks, and can choose the wrong order."], "caution": "The crystal's structure or ground state is in some doubt; see the notes after the results.", "structure": {"cell": {"a": 3.991, "c": 15.816}, "sites": [["Mn", "1a", 0, 0, 0], ["Pd", "1c", 0.5, 0.5, 0], ["Pd", "1d", 0.5, 0.5, 0.5], ["Pd", "2h", 0.5, 0.5, 0.2477], ["Pd", "4i", 0, 0.5, 0.1209], ["Pd", "4i", 0, 0.5, 0.3732], ["Sn", "1b", 0, 0, 0.5], ["Sn", "2g", 0, 0, 0.2452]], "relaxed_in": "r²SCAN", "starting_structure": "a calculated one from the Alexandria database"}, "values": {"mean_charges_e": {"Mn": 0.97, "Pd": -0.3, "Sn": 0.88}, "mean_basin_volumes_Å3": {"Mn": 11.1, "Pd": 16.2, "Sn": 15.4}}, "ground_state": {"method": "r²SCAN", "program": "our DFT code", "energy_above_hull_meV_per_atom": 11, "magnetic_order": "ferromagnetic", "kind_of_order_is_decided_in_this_method": false}, "notes_on_the_results": {"notes": ["The remaining notes are on the crystal's structure and ground state.", "The magnetic order is undecided, since the lowest states are too close to rank with confidence."]}, "run_times": {"this_property": ["Our DFT code, r²SCAN single point with Bader charges (16 atoms, 1,152 k-points, spin-polarised): 2.2 min on 16 vCPUs (AMD EPYC)."]}}